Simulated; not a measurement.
{"formula": "Y7Mg", "space_group": "Fm-3m", "property": "magnetic ground state among collinear orders", "method": {"name": "r²SCAN", "program": "dft", "known_error": "On metals with no moment on V to Ni or in an f shell in our tests, it told rightly whether a magnet has a net moment or is an antiferromagnet in 4 of 7, gave moments to 7 of 18 that have no magnetic order, and made weak magnets' moments several times too large. Its competing phases and elements may have used any of our builds. Put on one zero, their energies agreed within 0.13 meV per atom in nine of ten, but about one magnetic run in fifty ended in another state."}, "values": {"magnetic_order": "none", "kind_of_order_is_decided_in_this_method": true, "net_moment_μB_per_formula_unit": 0.0}, "structure": {"cell": {"a": 10.085}, "sites": [["Y", "4a", 0, 0, 0], ["Y", "24d", 0, 0.25, 0.25], ["Mg", "4b", 0.5, 0.5, 0.5]], "relaxed_in": "r²SCAN", "starting_structure": "a calculated one from the Alexandria database"}, "ground_state": {"method": "r²SCAN", "program": "dft", "energy_above_hull_meV_per_atom": 102}, "notes_on_the_results": {"notes": ["No lower state came from starting with parallel or opposed spins."]}}